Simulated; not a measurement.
{"formula": "C11H8N2", "space_group": "Cc", "property": "Bader charges", "method": {"name": "r²SCAN+rVV10, with Bader's analysis of the density", "program": "our DFT code", "known_error": "In our tests on over 100 crystals, our DFT code's and VASP's mean charges of an element differed by 0.01 e in the median, and by about 0.3 e at most, in perchlorates, where our DFT code's match a calculation with all the electrons."}, "notes": ["Sites are numbered by element in the order of the structure's list, and are given only where an element's atoms differ by 0.05 e or more.", "A Bader charge is not an oxidation state: in a salt it's usually smaller, and in an alloy it also counts how the atoms share the space.", "Our own script averages the atoms' charges, and gives any maximum of the density on a bond between two like atoms of a non-metal or metalloid to those atoms.", "The remaining notes are on the crystal's structure and ground state.", "In a crystal of molecules, the gap in r²SCAN+rVV10 was typically 35 to 45% narrower than by G₀W₀ in our tests."], "values": {"mean_charges_e": {"C": 0.17, "H": 0.11, "N": -1.35}, "charges_of_unlike_sites_e": {"C1": 0.59, "C2": 0.45, "C3": 0.55, "C4": -0.01, "C5": -0.03, "C6": -0.03, "C7": -0.04, "C8": -0.02, "C9": -0.02, "C10": 0.41, "C11": 0.0, "H1": 0.04, "H2": 0.06, "H3": 0.06, "H4": 0.04, "H5": 0.03, "H6": 0.05, "H7": 0.05, "H8": 0.53}, "mean_basin_volumes_Å3": {"C": 10.2, "H": 6.4, "N": 15.5}}, "structure": {"cell": {"a": 18.427, "b": 3.786, "c": 11.984, "beta": 111.15}, "sites": [["C", "4a", 0, 0.0675, 0], ["C", "4a", 0.0351, 0.075, 0.127], ["C", "4a", 0.107, 0.3128, 0.9797], ["C", "4a", 0.1096, 0.2113, 0.1802], ["C", "4a", 0.1457, 0.3305, 0.1036], ["C", "4a", 0.2929, 0.0809, 0.9814], ["C", "4a", 0.2982, 0.1676, 0.8708], ["C", "4a", 0.3524, 0.1586, 0.0887], ["C", "4a", 0.3641, 0.3314, 0.8655], ["C", "4a", 0.4185, 0.3245, 0.0833], ["C", "4a", 0.4249, 0.409, 0.972], ["H", "4a", 0.1357, 0.4048, 0.9203], ["H", "4a", 0.1386, 0.2209, 0.2766], ["H", "4a", 0.2042, 0.4368, 0.1389], ["H", "4a", 0.2416, 0.054, 0.4836], ["H", "4a", 0.2506, 0.1014, 0.7889], ["H", "4a", 0.3479, 0.0889, 0.1736], ["H", "4a", 0.3687, 0.398, 0.7804], ["H", "4a", 0.4984, 0.3832, 0.266], ["N", "4a", 0.0352, 0.1845, 0.9273], ["N", "4a", 0.485, 0.4302, 0.1753]], "relaxed_in": "r²SCAN+rVV10", "starting_structure": "a measured one from the Crystallography Open Database"}, "ground_state": {"method": "r²SCAN+rVV10", "program": "our DFT code", "energy_above_hull_meV_per_atom": 171, "magnetic_order": "none"}, "run_times": {"this_property": ["Our DFT code, r²SCAN+rVV10 single point with Bader charges (42 atoms, 120 k-points): 36 s on 16 vCPUs (Intel Xeon)."]}}